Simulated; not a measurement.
{"formula": "Ta2Nb3Mo2", "space_group": "R-3m", "property": "plasma frequency and Fermi velocity", "method": {"name": "r²SCAN", "program": "The DFT code and BoltzTraP2 26.3.1", "known_error": "In our tests on 28 metals, its plasma frequencies missed the measured ones by 13% in the median and were mostly too high, most of all in the magnets Fe and FeSn, at 1.7 and 2.6 times the measured."}, "notes": ["BoltzTraP2 interpolated the bands from 1175 irreducible k-points. The sums over the Fermi surface are at 300 K, without spin–orbit coupling. The plasma frequency is Drude's, unscreened. All electrons are taken to have one mean free path λ, which isn't calculated. Correlations that make electrons heavier are left out."], "structure": {"cell": {"a": 4.61, "c": 19.657}, "sites": [["Ta", "6c", 0, 0, 0.4247], ["Nb", "3a", 0, 0, 0], ["Nb", "6c", 0, 0, 0.147], ["Mo", "6c", 0, 0, 0.2854]], "relaxed_in": "r²SCAN", "starting_structure": "a calculated one from the Alexandria database"}, "values": {"plasma_frequency_eV": 6.09, "rms_fermi_velocity_1e5_m_per_s": 5.01, "resistivity_times_mean_free_path_1e-16_ohm_m2": 7.25}, "ground_state": {"method": "r²SCAN", "program": "dft", "energy_above_hull_meV_per_atom": 11, "magnetic_order": "none"}, "notes_on_the_results": {"notes": ["On their own k-mesh, these sums have 0.97 states per eV and atom at the Fermi level.", "The resistivity times λ is 7.21 × 10⁻¹⁶ Ω m² in the ab plane and 7.31 along c, with a harmonic mean of 7.25."]}, "run_times": {"this_property": ["r²SCAN single point with band energies, 2 runs (7 atoms, 392 k-points): 14 s (bands at 80 k-points) and 19 s (bands at 168 k-points) on 4 vCPUs (AMD EPYC).", "r²SCAN single point with band energies, 5 runs (7 atoms, 392 k-points): from 9 s (bands at 320 k-points) to 14 s (bands at 1,175 k-points) on 16 vCPUs (AMD EPYC), summing to 55 s.", "BoltzTraP2, band interpolation and Boltzmann transport, 4 runs (7 atoms, 7 bands): from 9 s (80 irreducible k-points) to 17 s (512 irreducible k-points) on 4 vCPUs (Intel Xeon), summing to 52 s.", "Together these used 20 vCPU-minutes."]}}